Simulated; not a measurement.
{"formula": "Pt2Ag", "space_group": "P-3m1", "property": "relaxed structure and formation energy", "method": {"name": "r²SCAN", "program": "dft", "known_error": "On alloys and other crystals with few anions or none in our tests, it missed measured formation enthalpies by 0.05 eV per atom and volumes by 1.5% on average. Its competing phases and elements may have used any of our builds. Put on one zero, their energies agreed within 0.13 meV per atom in nine of ten, but about one magnetic run in fifty ended in another state."}, "notes": ["A learned potential took the relaxation's first steps, and DFT finished it. No distortion of lower symmetry was looked for, except any that an order of spins or orbitals brings, so the crystal may be unstable against one.", "The values with spin–orbit coupling rest on a further run, with no atom moved. All the others leave it out.", "The hull is built from a list of measured and predicted phases of these elements, in the same method. Most of those were relaxed by a learned potential and then loosely by DFT, which in a few left the potential's cell as it was.", "In our tests the cohesive energies of 22 transition metals missed by 0.4 eV per atom on average, and a compound carries its elements' errors in proportion.", "The states at the Fermi level are averaged over about 0.1 eV.", "The formation energy is relative to fcc Pt and fcc Ag."], "structure": {"cell": {"a": 2.769, "c": 7.119}, "sites": [["Pt", "2d", "1/3", "2/3", 0.3342], ["Ag", "1a", 0, 0, 0]], "relaxed_in": "r²SCAN", "before_relaxation": {"source": "a calculated one from the Alexandria database", "space_group": "P-3m1", "cell": {"a": 2.792, "c": 7.198}, "sites": [["Pt", "2d", "1/3", "2/3", 0.3349], ["Ag", "1a", 0, 0, 0]]}}, "values": {"formation_energy_eV_per_atom": -0.021, "energy_above_hull_meV_per_atom": 33, "cohesive_energy_eV_per_atom": 4.76, "band_gap_eV": 0.0, "states_at_fermi_level_per_eV_per_atom": 0.94, "unenhanced_sommerfeld_coefficient_mJ_per_K2_per_mol_of_atoms": 2.21, "density_g_per_cm3": 17.49, "volume_Å3_per_atom": 15.76, "magnetic_order": "none", "formation_energy_with_spin_orbit_eV_per_atom": -0.016, "band_gap_with_spin_orbit_eV": 0.0, "states_at_fermi_level_with_spin_orbit_per_eV_per_atom": 0.84, "dimensions_of_bonding": 3, "is_polar": false, "nearest_neighbours_Å": {"Ag–Ag": 2.77, "Pt–Pt": 2.77}, "neighbours": {"Pt": "9 Pt (6 at 2.77 and 3 at 2.85 Å) and 3 Ag at 2.87 Å [cuboctahedron]", "Ag": "6 Ag at 2.77 Å and 6 Pt at 2.87 Å [cuboctahedron]"}, "lowest_mixture_of_other_formulas": [{"formula": "PtAg", "space_group": "R-3m", "share_of_atoms": 0.667, "formation_energy_eV_per_atom": -0.082, "structure_is_from": "the Materials Project"}, {"formula": "Pt", "share_of_atoms": 0.333}], "energy_above_that_mixture_meV_per_atom": 33}, "notes_on_the_results": {"notes": ["Another structure of this formula, one from Alexandria in space group Pnma, lies 6 meV per atom below the crystal. That structure has a formation energy of −0.027 eV per atom and 15.8 Å³ per atom, and is listed with 12 atoms in its primitive cell. On its own mesh of k-points, that structure's gap is zero in r²SCAN.", "No lower state came from starting with parallel or opposed spins."]}, "run_times": {"relaxation_and_ground_state": ["The learned potential PET-MAD, first guess at the structure, which DFT may not use (3 atoms): 9 s on 4 vCPUs (Intel Xeon).", "r²SCAN single point, 10 runs: from 6 s (3 atoms, 845 k-points, light settings) to 14 s (6 atoms, 441 k-points, spin-polarised, light settings) on 4 vCPUs (Intel Xeon), summing to 91 s.", "r²SCAN single point, 2 runs (6 atoms, 576 k-points, spin-polarised, light settings): 8 to 10 s each on 16 vCPUs (Intel Xeon).", "r²SCAN relaxation (3 atoms, 882 k-points, 5 steps): 11 s on 4 vCPUs (Intel Xeon).", "r²SCAN relaxation (3 atoms, 4,608 k-points, 7 steps): 15 s on 16 vCPUs (Intel Xeon).", "r²SCAN single point with band energies (3 atoms, 1,125 k-points, bands at 449 k-points): 11 s on 4 vCPUs (Intel Xeon).", "r²SCAN single point with density of states (3 atoms, 3,087 k-points): 19 s on 4 vCPUs (Intel Xeon).", "r²SCAN+SOC single point with density of states (3 atoms, 3,087 k-points): 21 s on 16 vCPUs (Intel Xeon).", "Together these used 24 vCPU-minutes."]}}